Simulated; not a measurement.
{"material": "amorphous SiO₂/largely crystalline HfO₂ with an oxide layer of 75% Y and 25% Ge", "family": "dipole layers between amorphous silica and largely crystalline hafnia", "design": {"dopant": "Y", "codopant": "Ge", "share": 25}, "added_cations_1e14_per_cm2": {"Ge": 1.81, "Y": 5.44}, "method": "Learned potentials made this structure. NEP89 quenched the two films, and PET-MAD relaxed them, and then, with every mass set to 25 u, melted the middle of the stack at 5000 K, held it at 3200 K for 4.5 ps, cooled it to 1400 K in 9 ps and then to 100 K, and relaxed it. r²SCAN at 500 eV (PAW, Γ point, dipole correction) then relaxed it for up to 12 steps, towards 0.12 eV/Å. Atoms tagged 0 stayed where the potentials put them, and those tagged 2 moved as one body. The undoped stacks' and crystalline oxides' values were calculated beforehand in the DFT code, with the same PAW files. A threshold shift is the vacuum step of a blank, which is the same stack with a layer of HfO₂, less this stack's.", "check_against_measurements": "This method missed its check: for six elements, differences between mean shifts were 0.32 V off, where 0.25 was allowed and predicting no change gives 0.44. That supports a large change's direction, and not its size. The other quantities are unchecked. No measured shift was compared for Ge. Measured with Y alone, in other stacks: −0.14 V for 0.1 nm of its oxide, and −0.22 V for 0.7 nm (Zheng et al., IEEE Transactions on Electron Devices, 2022).", "limits": "There is no silicon channel, gate metal or fixed charge, and the layer was put at the interface by hand. The potentials have no explicit long-range electrostatics. PET-MAD's energies favour large dipoles more than r²SCAN's do, so it probably exaggerates differences between layers. The slab's free faces can set its gap. The melt's height is fixed by an assumed volume for each oxide, which the added thickness mostly repeats.", "note": "This is one small glass. Its step scatters from glass to glass by 0.6 to 1.2 V, depending on the layer, so only the mean of many is a prediction. A state's shares are as the DFT code divides it among the atoms, and another division would give other shares.", "zero_of_the_shifts": "The blank only adds HfO₂ to HfO₂, which should shift nothing, yet its vacuum step lies 0.26 ± 0.05 V from that of the stack with no layer, for an unknown cause. So the zero of these shifts is unsure by about that much, and those from the blank were mostly more negative than the measured ones.", "threshold_shift_of_all_cells_V": {"mean": -0.322, "standard_error": 0.075, "cells": 128, "mean_from_the_stack_with_no_layer": -0.057}, "r2SCAN": {"vacuum_step_hafnia_less_silica_eV": -1.737, "slab_gap_eV": 3.749, "highest_filled_state_shares": {"Si": 0.0, "O": 0.95, "Hf": 0.01, "Ge": 0.01, "Y": 0.02}, "lowest_empty_state_shares": {"Si": 0.0, "O": 0.39, "Hf": 0.61, "Ge": 0.0, "Y": 0.0}, "threshold_shift_V": 1.116, "largest_force_left_eV_per_angstrom": 0.085, "dopants": {"Ge": {"effective_coordination_number": 4.22, "oxygen_bond_angstrom": 1.777, "share_of_its_oxygens_on_Si": 0.33, "share_of_its_oxygens_on_Hf": 0.44}, "Y": {"effective_coordination_number": 5.94, "oxygen_bond_angstrom": 2.299, "share_of_its_oxygens_on_Si": 0.34, "share_of_its_oxygens_on_Hf": 0.62}}, "Si_O_Si_bridges": 45, "oxygens_on_one_Si": 8, "O_O_bonds": 0}, "structure_from_the_learned_potentials": {"cell_angstrom": [10.5, 10.5, 30.0], "elements": "Si O O Si Si O O O O Si O O O Si O Si O Si O O O O Si O Si Si Si Si O O Si O O O Si Si Si Si O O O O Si O O O Si O O O O O O O O Si O O O O O O O O O Si O Si O Si O Si O O O Hf O O Hf O Hf Hf Hf O O Hf Hf O Hf O O O Hf O Hf O O O O O Hf Hf O O Hf O Hf O O O O O O Hf Hf O O Hf O O O O O Hf O Hf O O O Hf O Hf O O O Hf Hf O O Hf O O O O O Ge O Y O Y O Y O O O O Y O Y O O Ge O O Y", "tags": "011110101110101011011100011100110011010010000101001111111101111000100001212211212121211222211211112122212211112111122122121122222212211212112121111111111111111111111", "positions_angstrom": [[6.169, 8.598, 8.876], [0.695, 0.104, 12.292], [9.497, 3.1, 10.108], [9.572, 0.167, 12.154], [7.752, 5.064, 13.554], [3.147, 6.063, 7.117], [1.428, 6.025, 14.541], [7.966, 6.501, 6.374], [5.356, 8.216, 10.195], [8.694, 8.099, 14.023], [9.087, 1.317, 13.208], [3.481, 0.656, 8.537], [4.111, 3.075, 18.721], [1.668, 5.991, 7.807], [8.976, 9.237, 12.844], [1.436, 3.488, 6.508], [2.14, 10.444, 14.491], [1.714, 0.904, 13.248], [7.749, 8.847, 9.068], [2.809, 0.961, 17.375], [4.959, 1.181, 10.566], [8.436, 6.6, 13.432], [9.06, 3.06, 6.854], [9.16, 4.525, 7.498], [2.323, 1.757, 8.725], [9.568, 4.159, 11.349], [4.828, 4.873, 12.271], [0.776, 6.693, 10.544], [2.502, 4.258, 5.495], [5.231, 5.897, 5.717], [8.712, 7.752, 9.843], [8.135, 4.625, 11.936], [0.892, 1.212, 9.246], [1.892, 6.64, 9.287], [6.064, 7.229, 11.238], [9.842, 2.623, 13.902], [6.396, 6.218, 6.861], [2.984, 9.105, 14.726], [6.425, 4.864, 7.798], [9.197, 1.808, 7.887], [5.828, 7.861, 12.679], [5.918, 7.503, 7.717], [6.14, 3.351, 7.221], [2.119, 2.193, 7.172], [5.834, 2.175, 8.291], [2.873, 2.699, 9.944], [3.899, 4.96, 6.144], [1.685, 6.677, 11.854], [10.445, 3.09, 5.913], [4.702, 3.563, 6.472], [2.835, 8.051, 13.518], [2.962, 1.362, 12.335], [10.396, 5.358, 10.648], [10.401, 3.518, 12.583], [5.27, 5.828, 11.076], [3.785, 2.127, 11.18], [4.48, 3.396, 11.843], [9.274, 0.575, 10.565], [7.493, 2.953, 6.339], [3.599, 5.443, 13.197], [7.633, 7.103, 10.871], [10.199, 7.973, 10.533], [1.021, 2.083, 14.126], [9.209, 6.753, 8.705], [0.376, 6.528, 6.887], [5.028, 0.92, 8.955], [9.636, 7.966, 15.346], [9.854, 1.72, 9.37], [5.696, 10.062, 8.455], [9.309, 6.097, 7.257], [1.32, 4.409, 7.868], [2.317, 6.517, 13.315], [7.592, 10.264, 22.687], [4.186, 0.19, 19.457], [2.338, 2.528, 24.453], [5.842, 3.9, 22.978], [7.205, 5.371, 15.271], [3.343, 8.38, 18.675], [4.094, 6.483, 24.08], [2.233, 6.386, 20.675], [2.342, 3.898, 22.98], [2.29, 10.259, 18.96], [9.341, 9.15, 22.98], [2.73, 5.736, 17.246], [5.844, 5.338, 24.504], [7.721, 2.217, 20.321], [0.62, 7.605, 20.36], [7.59, 7.738, 22.496], [0.594, 6.485, 24.08], [0.589, 7.737, 22.496], [9.342, 7.779, 24.453], [5.841, 8.441, 20.637], [4.093, 7.332, 17.135], [5.844, 0.088, 24.503], [9.374, 5.027, 19.151], [5.766, 8.396, 17.307], [7.347, 6.042, 19.162], [5.533, 5.831, 17.249], [2.339, 7.778, 24.455], [3.386, 3.061, 15.946], [2.341, 9.149, 22.982], [7.594, 6.485, 24.079], [4.086, 7.737, 22.497], [9.408, 6.434, 20.609], [0.592, 1.235, 24.078], [0.592, 10.262, 22.69], [0.641, 2.352, 20.304], [5.88, 3.645, 20.719], [2.232, 1.136, 20.501], [7.803, 3.593, 18.723], [0.588, 2.486, 22.494], [4.351, 5.832, 19.509], [0.718, 3.65, 18.636], [7.736, 7.632, 20.356], [9.47, 10.24, 19.191], [9.342, 0.088, 24.504], [4.085, 2.486, 22.494], [5.836, 4.508, 18.786], [0.594, 5.014, 22.69], [2.342, 0.087, 24.504], [2.526, 8.37, 16.108], [5.839, 2.53, 24.449], [9.213, 5.455, 17.14], [3.915, 7.598, 20.44], [2.345, 5.337, 24.505], [4.092, 1.236, 24.078], [9.339, 2.53, 24.449], [4.092, 5.013, 22.69], [5.84, 7.779, 24.452], [9.342, 3.9, 22.978], [8.105, 8.673, 18.645], [7.593, 1.236, 24.076], [4.091, 10.262, 22.69], [2.293, 8.932, 20.878], [2.312, 3.672, 20.794], [5.841, 9.15, 22.979], [4.236, 1.93, 20.47], [7.587, 2.489, 22.493], [9.424, 3.684, 20.774], [2.34, 5.01, 19.177], [9.343, 5.338, 24.504], [9.364, 8.956, 20.856], [7.593, 5.015, 22.688], [4.776, 6.996, 15.147], [6.102, 1.097, 20.568], [5.611, 8.287, 14.322], [5.497, 0.842, 16.94], [0.72, 6.791, 16.398], [5.855, 3.402, 16.904], [8.067, 3.594, 16.381], [0.586, 8.931, 18.792], [4.902, 4.771, 15.386], [4.552, 9.612, 14.661], [9.787, 2.429, 15.658], [0.633, 6.199, 18.785], [9.471, 1.128, 20.686], [1.29, 2.254, 16.525], [6.049, 4.762, 13.34], [6.102, 10.145, 18.577], [7.942, 0.908, 18.663], [8.51, 3.706, 14.184], [4.349, 2.088, 17.08], [0.486, 1.0, 18.554], [7.267, 8.499, 14.868], [7.465, 7.067, 16.827]]}, "structure_after_r2SCAN": {"cell_angstrom": [10.5, 10.5, 30.0], "elements": "Si O O Si Si O O O O Si O O O Si O Si O Si O O O O Si O Si Si Si Si O O Si O O O Si Si Si Si O O O O Si O O O Si O O O O O O O O Si O O O O O O O O O Si O Si O Si O Si O O O Hf O O Hf O Hf Hf Hf O O Hf Hf O Hf O O O Hf O Hf O O O O O Hf Hf O O Hf O Hf O O O O O O Hf Hf O O Hf O O O O O Hf O Hf O O O Hf O Hf O O O Hf Hf O O Hf O O O O O Ge O Y O Y O Y O O O O Y O Y O O Ge O O Y", "tags": "011110101110101011011100011100110011010010000101001111111101111000100001212211212121211222211211112122212211112111122122121122222212211212112121111111111111111111111", "positions_angstrom": [[6.169, 8.598, 8.876], [0.878, 0.286, 12.23], [9.558, 3.132, 10.082], [9.75, 0.305, 12.168], [8.005, 5.211, 13.521], [3.147, 6.063, 7.117], [1.676, 6.142, 14.554], [7.966, 6.501, 6.374], [5.383, 8.227, 10.207], [8.987, 8.214, 13.943], [9.33, 1.424, 13.288], [3.481, 0.656, 8.537], [4.571, 3.464, 18.701], [1.668, 5.991, 7.807], [9.23, 9.354, 12.792], [1.436, 3.488, 6.508], [2.315, 10.53, 14.443], [1.91, 1.019, 13.222], [7.749, 8.847, 9.068], [3.284, 1.329, 17.322], [5.038, 1.219, 10.549], [8.752, 6.729, 13.327], [9.06, 3.06, 6.854], [9.16, 4.525, 7.498], [2.323, 1.757, 8.725], [9.702, 4.199, 11.307], [5.024, 4.926, 12.288], [0.846, 6.754, 10.563], [2.502, 4.258, 5.495], [5.231, 5.897, 5.717], [8.768, 7.791, 9.82], [8.297, 4.702, 11.922], [0.892, 1.212, 9.246], [1.892, 6.64, 9.287], [6.175, 7.28, 11.226], [10.101, 2.773, 13.902], [6.396, 6.218, 6.861], [3.261, 9.255, 14.649], [6.425, 4.864, 7.798], [9.197, 1.808, 7.887], [6.008, 7.941, 12.655], [5.918, 7.503, 7.717], [6.14, 3.351, 7.221], [2.119, 2.193, 7.172], [5.834, 2.175, 8.291], [2.922, 2.707, 9.934], [3.899, 4.96, 6.144], [1.762, 6.776, 11.88], [10.445, 3.09, 5.913], [4.702, 3.563, 6.472], [3.053, 8.157, 13.488], [3.183, 1.437, 12.351], [10.51, 5.399, 10.616], [10.595, 3.587, 12.516], [5.437, 5.859, 11.071], [3.908, 2.213, 11.152], [4.627, 3.481, 11.801], [9.317, 0.639, 10.603], [7.493, 2.953, 6.339], [3.814, 5.578, 13.186], [7.736, 7.148, 10.881], [10.263, 8.021, 10.49], [1.292, 2.239, 14.091], [9.209, 6.753, 8.705], [0.376, 6.528, 6.887], [5.028, 0.92, 8.955], [9.911, 8.117, 15.287], [9.854, 1.72, 9.37], [5.696, 10.062, 8.455], [9.309, 6.097, 7.257], [1.32, 4.409, 7.868], [2.52, 6.629, 13.287], [8.142, 10.72, 22.634], [4.706, 0.612, 19.409], [2.888, 2.984, 24.4], [6.392, 4.355, 22.925], [7.561, 5.63, 15.199], [3.854, 8.807, 18.627], [4.644, 6.939, 24.028], [2.764, 6.82, 20.614], [2.892, 4.354, 22.927], [2.806, 10.672, 18.926], [9.891, 9.606, 22.927], [3.257, 6.028, 17.201], [6.395, 5.794, 24.451], [8.23, 2.623, 20.28], [1.147, 8.026, 20.313], [8.14, 8.194, 22.443], [1.144, 6.941, 24.028], [1.139, 8.193, 22.443], [9.892, 8.235, 24.401], [6.376, 8.876, 20.576], [4.573, 7.668, 17.136], [6.394, 0.544, 24.45], [9.858, 5.449, 19.122], [6.243, 8.759, 17.231], [7.852, 6.449, 19.151], [6.061, 6.201, 17.209], [2.889, 8.234, 24.403], [3.815, 3.38, 15.896], [2.891, 9.605, 22.929], [8.144, 6.94, 24.027], [4.637, 8.193, 22.444], [9.933, 6.872, 20.563], [1.142, 1.691, 24.025], [1.142, 10.718, 22.637], [1.162, 2.775, 20.256], [6.384, 4.077, 20.687], [2.747, 1.558, 20.46], [8.29, 4.002, 18.7], [1.138, 2.942, 22.441], [4.867, 6.291, 19.428], [1.24, 4.057, 18.588], [8.262, 8.062, 20.297], [9.979, 10.667, 19.14], [9.892, 0.544, 24.451], [4.635, 2.942, 22.442], [6.328, 4.909, 18.753], [1.144, 5.47, 22.638], [2.893, 0.543, 24.451], [2.904, 8.594, 16.094], [6.389, 2.985, 24.396], [9.67, 5.803, 17.1], [4.441, 8.038, 20.39], [2.895, 5.792, 24.452], [4.642, 1.691, 24.026], [9.889, 2.985, 24.397], [4.642, 5.469, 22.637], [6.39, 8.235, 24.399], [9.892, 4.356, 22.925], [8.628, 9.075, 18.578], [8.143, 1.692, 24.024], [4.641, 10.718, 22.637], [2.833, 9.365, 20.832], [2.837, 4.1, 20.754], [6.391, 9.606, 22.926], [4.746, 2.344, 20.437], [8.137, 2.945, 22.44], [9.958, 4.12, 20.725], [2.846, 5.413, 19.13], [9.893, 5.794, 24.451], [9.885, 9.396, 20.804], [8.143, 5.471, 22.635], [5.083, 7.273, 15.143], [6.618, 1.523, 20.541], [5.904, 8.516, 14.248], [5.951, 1.196, 16.867], [1.12, 7.062, 16.371], [6.279, 3.746, 16.928], [8.485, 3.933, 16.364], [1.103, 9.354, 18.764], [5.265, 5.078, 15.409], [4.803, 9.829, 14.509], [10.167, 2.74, 15.663], [1.132, 6.605, 18.738], [9.992, 1.555, 20.641], [1.719, 2.602, 16.47], [6.266, 4.876, 13.354], [6.6, 10.524, 18.493], [8.437, 1.318, 18.624], [8.761, 3.851, 14.166], [4.803, 2.444, 17.05], [0.988, 1.424, 18.504], [7.568, 8.681, 14.755], [7.941, 7.434, 16.757]]}, "run_times": ["melt and quench of 2 cells with the learned potential PET-MAD, 64 runs (165 atoms): 2,286 to 6,324 s each on 4 vCPUs (AMD EPYC, Intel Xeon).", "r²SCAN relaxation, 128 runs (165 atoms): 93 to 1,275 s each on 16 vCPUs (AMD EPYC, Intel Xeon).", "HSE06 single point, 4 runs (165 atoms): 415 to 929 s each on 16 vCPUs (AMD EPYC, Intel Xeon)."]}